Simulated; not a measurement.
{"formula": "Rb3LiCd2H8", "space_group": "P-3m1", "property": "Bader charges", "method": {"name": "r²SCAN, with Bader's analysis of the density", "program": "our DFT code", "known_error": "In our tests on over 100 crystals, our DFT code's and VASP's mean charges of an element differed by 0.01 e in the median, and by about 0.3 e at most, in perchlorates, where our DFT code's match a calculation with all the electrons."}, "notes": ["Sites are numbered by element in the order of the structure's list, and are given only where an element's atoms differ by 0.05 e or more.", "A Bader charge is not an oxidation state: in a salt it's usually smaller, and in an alloy it also counts how the atoms share the space.", "Our own script averages the atoms' charges, and gives any maximum of the density on a bond between two like atoms of a non-metal or metalloid to those atoms.", "The remaining notes are on the crystal's structure and ground state.", "The gap in r²SCAN is typically 20 to 30% too narrow, by our tests."], "values": {"mean_charges_e": {"Rb": 0.81, "Li": 0.9, "Cd": 0.53, "H": -0.55}, "charges_of_unlike_sites_e": {"H1": -0.48, "H2": -0.57}, "mean_basin_volumes_Å3": {"Rb": 28.2, "Li": 4.3, "Cd": 24.3, "H": 13.8}}, "structure": {"cell": {"a": 5.998, "c": 7.949}, "sites": [["Rb", "1a", 0, 0, 0], ["Rb", "2d", "1/3", "2/3", 0.3295], ["Li", "1b", 0, 0, 0.5], ["Cd", "2d", "1/3", "2/3", 0.7592], ["H", "2d", "1/3", "2/3", 0.9824], ["H", "6i", 0.1689, 0.8311, 0.6643]], "relaxed_in": "r²SCAN", "starting_structure": "a calculated one from the Alexandria database"}, "ground_state": {"method": "r²SCAN", "program": "our DFT code", "energy_above_hull_meV_per_atom": 27, "magnetic_order": "none"}, "run_times": {"this_property": ["Our DFT code, r²SCAN single point with Bader charges (14 atoms, 240 k-points): 17 s on 4 vCPUs (Intel Xeon)."]}}